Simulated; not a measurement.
{"formula": "Ti6Ru7Al16", "space_group": "Fm-3m", "property": "phonon spectrum", "method": {"name": "harmonic phonons by finite displacements in r²SCAN", "program": "Our DFT code for the forces and phonopy 4.13 for the dynamical matrices, with our own scripts for the force constants, their interpolation and the sums", "known_error": "In our tests of r²SCAN, 11 of 136 crystals with a measured structure had an imaginary mode, and in 7 crystals whose lowest mode was at 20i to 73i cm⁻¹, VASP's lay within 9 cm⁻¹ of it. Those tests had phonopy's usual interpolation, and not this one, which hasn't been tested against measurement. It's least sure for the softest sound waves, which it can make too stiff or too soft, above all in layers, chains or molecules."}, "notes": ["The force constants are from frozen waves at 4 distinct wavevectors, on a superlattice that is at least 17 Å across.", "The k-mesh stands for a supercell 42 Å across, and not the 48 or more that we aim at in a metal, to keep within our limits on one calculation's memory and time.", "Its magnetic state has less symmetry than its space group, as has any distortion that comes with it, which can split modes, and where it makes two kinds of one named point, the softer is listed.", "The electrons are smeared by 0.15 eV, which weakens any anomaly that comes from the Fermi surface.", "The zone's boundary is listed only where a wave doubles the cell.", "The k-points can move a metal's low modes far: in our tests a denser mesh raised one by half in one metal, and made a large imaginary one real in another.", "The spectrum is that of this magnetic state, and weak moments that the real metal lacks could hide an instability.", "A negative frequency is an imaginary one.", "The remaining notes are on the crystal's structure and ground state.", "r²SCAN can give a metal moments that are too large, or that the real one lacks, and can choose the wrong order."], "caution": "Some of these results are doubtful; see the notes after them.", "values": {"has_imaginary_modes": true, "most_imaginary_frequency_cm-1": -50, "most_imaginary_at": "X", "highest_frequency_cm-1": 407, "optical_frequencies_at_gamma_cm-1": [73, 75, 75, 95, 98, 98, 102, 106, 108, 110, 112, 112, 115, 115, 116, 129, 129, 129, 144, 150, 150, 150, 150, 184, 184, 186, 189, 195, 198, 198, 202, 203, 203, 214, 214, 214, 233, 241, 246, 246, 249, 251, 252, 255, 257, 257, 259, 259, 261, 288, 291, 291, 291, 292, 292, 300, 300, 300, 301, 301, 318, 318, 319, 320, 326, 327, 327, 367, 378, 378, 378, 382, 382, 389, 391, 391, 393, 393, 397, 397, 398, 401, 401, 401], "frequencies_at_zone_boundary_cm-1": {"X": [-50, 62, 71, 74, 74, 83, 83, 99, 104, 104, 111, 111, 111, 111, 112, 129, 132, 133, 133, 140, 140, 141, 147, 154, 156, 162, 162, 163, 165, 172, 172, 179, 186, 198, 198, 209, 215, 215, 217, 220, 224, 242, 253, 254, 254, 255, 260, 260, 261, 271, 271, 272, 274, 279, 284, 284, 288, 288, 289, 289, 307, 307, 309, 317, 319, 319, 324, 324, 330, 338, 352, 369, 377, 377, 381, 383, 383, 390, 397, 397, 397, 400, 402, 402, 405, 407, 407], "L": [-7, 63, 64, 72, 73, 76, 82, 83, 97, 98, 98, 105, 115, 122, 125, 129, 129, 130, 130, 137, 142, 147, 150, 150, 152, 153, 173, 177, 180, 182, 182, 185, 187, 188, 188, 202, 204, 216, 217, 219, 238, 251, 253, 253, 254, 257, 260, 262, 262, 263, 264, 265, 279, 281, 282, 283, 292, 294, 294, 296, 306, 306, 310, 311, 314, 314, 323, 324, 327, 349, 350, 375, 376, 380, 381, 382, 391, 392, 393, 393, 395, 402, 402, 403, 403, 404, 405]}, "dispersion_cm-1": {"(ζ, 0, 0)": {"ζ = 0": [0, 0, 0, 73, 75, 75, 95, 98, 98, 102, 106, 108, 110, 112, 112, 115, 115, 116, 129, 129, 129, 144, 150, 150, 150, 150, 184, 184, 186, 189, 195, 198, 198, 202, 203, 203, 214, 214, 214, 233, 241, 246, 246, 249, 251, 252, 255, 257, 257, 259, 259, 261, 288, 291, 291, 291, 292, 292, 300, 300, 300, 301, 301, 318, 318, 319, 320, 326, 327, 327, 367, 378, 378, 378, 382, 382, 389, 391, 391, 393, 393, 397, 397, 398, 401, 401, 401], "ζ = 1/2*": [56, 60, 60, 68, 75, 78, 83, 84, 86, 93, 97, 105, 110, 113, 118, 122, 128, 128, 128, 137, 139, 140, 141, 145, 157, 159, 176, 179, 185, 186, 187, 194, 195, 196, 198, 198, 205, 215, 216, 229, 231, 245, 251, 252, 255, 255, 257, 257, 259, 260, 266, 268, 282, 286, 288, 288, 289, 290, 293, 299, 303, 304, 305, 312, 317, 319, 324, 325, 327, 334, 361, 374, 378, 378, 382, 385, 386, 388, 393, 395, 397, 397, 402, 402, 403, 403, 403], "ζ = 1": [30, 60, 63, 64, 71, 89, 89, 97, 102, 104, 105, 110, 111, 111, 111, 130, 133, 133, 135, 136, 139, 141, 150, 153, 157, 161, 164, 165, 171, 172, 176, 180, 185, 196, 198, 204, 216, 217, 219, 219, 225, 243, 250, 253, 256, 257, 258, 259, 260, 271, 272, 273, 277, 281, 283, 285, 287, 288, 289, 290, 307, 308, 308, 318, 318, 320, 323, 323, 330, 338, 353, 371, 377, 378, 381, 382, 383, 389, 396, 396, 398, 402, 403, 404, 404, 406, 407]}, "(ζ, ζ, 0)": {"ζ = 0": [0, 0, 0, 73, 75, 75, 95, 98, 98, 102, 106, 108, 110, 112, 112, 115, 115, 116, 129, 129, 129, 144, 150, 150, 150, 150, 184, 184, 186, 189, 195, 198, 198, 202, 203, 203, 214, 214, 214, 233, 241, 246, 246, 249, 251, 252, 255, 257, 257, 259, 259, 261, 288, 291, 291, 291, 292, 292, 300, 300, 300, 301, 301, 318, 318, 319, 320, 326, 327, 327, 367, 378, 378, 378, 382, 382, 389, 391, 391, 393, 393, 397, 397, 398, 401, 401, 401], "ζ = 1/2*": [18, 58, 63, 71, 78, 80, 82, 87, 91, 101, 101, 106, 115, 119, 123, 124, 126, 131, 133, 135, 142, 142, 144, 145, 156, 161, 164, 174, 181, 184, 185, 188, 189, 195, 196, 200, 206, 216, 217, 222, 229, 250, 251, 253, 253, 256, 259, 261, 262, 263, 265, 267, 281, 281, 282, 287, 288, 290, 294, 298, 303, 303, 312, 312, 314, 319, 322, 325, 327, 342, 355, 375, 378, 378, 380, 383, 384, 393, 394, 395, 396, 401, 401, 402, 403, 404, 405], "ζ = 1": [-50, 62, 71, 74, 74, 83, 83, 99, 104, 104, 111, 111, 111, 111, 112, 129, 132, 133, 133, 140, 140, 141, 147, 154, 156, 162, 162, 163, 165, 172, 172, 179, 186, 198, 198, 209, 215, 215, 217, 220, 224, 242, 253, 254, 254, 255, 260, 260, 261, 271, 271, 272, 274, 279, 284, 284, 288, 288, 289, 289, 307, 307, 309, 317, 319, 319, 324, 324, 330, 338, 352, 369, 377, 377, 381, 383, 383, 390, 397, 397, 397, 400, 402, 402, 405, 407, 407]}, "(ζ, ζ, ζ)": {"ζ = 0": [0, 0, 0, 73, 75, 75, 95, 98, 98, 102, 106, 108, 110, 112, 112, 115, 115, 116, 129, 129, 129, 144, 150, 150, 150, 150, 184, 184, 186, 189, 195, 198, 198, 202, 203, 203, 214, 214, 214, 233, 241, 246, 246, 249, 251, 252, 255, 257, 257, 259, 259, 261, 288, 291, 291, 291, 292, 292, 300, 300, 300, 301, 301, 318, 318, 319, 320, 326, 327, 327, 367, 378, 378, 378, 382, 382, 389, 391, 391, 393, 393, 397, 397, 398, 401, 401, 401], "ζ = 1/4*": [43, 44, 58, 71, 76, 77, 83, 87, 87, 100, 100, 101, 114, 116, 120, 120, 125, 127, 130, 130, 134, 141, 144, 150, 150, 156, 184, 184, 186, 188, 191, 191, 193, 196, 197, 202, 205, 213, 214, 228, 237, 250, 251, 252, 253, 254, 256, 257, 257, 262, 263, 265, 283, 284, 286, 288, 291, 294, 297, 302, 302, 302, 307, 308, 316, 317, 325, 325, 326, 335, 362, 375, 376, 380, 382, 383, 391, 392, 392, 392, 393, 400, 400, 401, 402, 402, 403], "ζ = 1/2": [-7, 63, 64, 72, 73, 76, 82, 83, 97, 98, 98, 105, 115, 122, 125, 129, 129, 130, 130, 137, 142, 147, 150, 150, 152, 153, 173, 177, 180, 182, 182, 185, 187, 188, 188, 202, 204, 216, 217, 219, 238, 251, 253, 253, 254, 257, 260, 262, 262, 263, 264, 265, 279, 281, 282, 283, 292, 294, 294, 296, 306, 306, 310, 311, 314, 314, 323, 324, 327, 349, 350, 375, 376, 380, 381, 382, 391, 392, 393, 393, 395, 402, 402, 403, 403, 404, 405]}}, "density_of_states": {"bin_width_cm-1": 25, "percent_of_modes": [0, 1, 4, 6, 7, 9, 4, 9, 5, 2, 12, 9, 9, 3, 2, 11, 6], "percent_imaginary": 0.3}, "mean_frequency_cm-1": null, "zero_point_energy_meV_per_atom": null, "vibrational_entropy_J_per_K_mol_atoms": null, "isochoric_heat_capacity_J_per_K_mol_atoms": null}, "structure": {"cell": {"a": 12.073}, "sites": [["Ti", "24e", 0.2905, 0, 0], ["Ru", "4a", 0, 0, 0], ["Ru", "24d", 0, 0.25, 0.25], ["Al", "32f", 0.12, 0.12, 0.12], ["Al", "32f", 0.3414, 0.3414, 0.3414]], "relaxed_in": "r²SCAN", "starting_structure": "a calculated one from the Materials Project"}, "ground_state": {"method": "r²SCAN", "program": "our DFT code", "energy_above_hull_meV_per_atom": 97, "magnetic_order": "antiferromagnetic", "kind_of_order_is_decided_in_this_method": false}, "notes_on_the_results": {"notes": ["For the interpolation, each force constant is shared among its pair's periodic images, with weights that fall as the seventh power of their distance, and the shares are then adjusted to meet Born and Huang's conditions of rotational invariance and zero stress. That leaves the modes at the superlattice's own wavevectors as they were calculated.", "The imaginary modes weren't calculated again with more k-points, although too few can make one where the bands are steep.", "There are imaginary modes at 2 of the 4 wavevectors that were calculated. The lowest calculated mode is 50i cm⁻¹ at X. It has 83% of its kinetic energy on Ti and 11% on Ru. Ti moves furthest. So in r²SCAN the crystal would distort at 0 K, but that functional can invent such a mode in a magnetic metal. In our test it gave a stable ferromagnet (hcp Co) a mode of about 250i cm⁻¹ in two codes, where PBEsol has a real one at 266 cm⁻¹.", "The sums over the modes don't count as values, since they need every mode to be real. With every imaginary mode, which is 0.3% of all, taken as a real one of the same size, the sums over the zone give a mean frequency of 238 cm⁻¹, a zero-point energy of 44.3 meV per atom, and at 298 K an entropy of 26.3 and a heat capacity of 22.0 J/(K·mol of atoms).", "The forces are those of its calculated antiferromagnetic order at 0 K.", "The dispersion's lines are in the reciprocal axes of the conventional cell, and run from Γ up to the wave that doubles the primitive cell. A point with * is interpolated, which is least sure for the lowest branches, and can make a real mode imaginary, or an imaginary one real. The moments make some equivalent directions unlike. Each line is only one of those, and its indices don't say which.", "The remaining notes are on the crystal's structure and ground state.", "The magnetic order is undecided, since the lowest states are too close to rank with confidence.", "In its magnetic order, a distortion strains the crystal by up to 0.2% and shifts atoms by up to 0.01 Å, which is averaged out in the structure that is given."]}, "run_times": {"this_property": ["Our DFT code, r²SCAN single point, 68 runs (spin-polarised): from 61 s (58 atoms, 64 k-points) to 15 min (116 atoms, 32 k-points) on 16 vCPUs, summing to 7.7 h.", "phonopy, phonon spectrum and thermal properties from given force constants (29 atoms): 4 s on 4 vCPUs (AMD EPYC).", "phonopy, phonon spectrum and thermal properties from given force constants (29 atoms): 7 s on 1 vCPU (Intel Xeon).", "phonopy, phonon density of states from given force constants (29 atoms): 2 s on 1 vCPU (Intel Xeon).", "phonopy, phonon dispersion from given force constants (29 atoms): 1 s on 1 vCPU (Intel Xeon).", "Together these used 123 vCPU-hours."]}}